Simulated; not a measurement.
{"fragment": "CH3CNCH3", "formula": "C3H6N", "face": "IrAl(110)", "about": "Part of a network of reactions for the thermal atomic layer deposition of IrAl on itself. The slab was cut from the crystal at rev-vdW-DF2's lattice (a = 3.006 Å), and is 6.5 Å thick, with its lowest 50% of atoms held and Al and Ir outermost. In rev-vdW-DF2 it had the lowest surface energy, by only 1 to 3%, of 8 endings of 5 low-index faces that aren't polar, each in its smallest cell, at chemical potentials midway between those of the film's equilibria with its two neighbouring solids. In rev-vdW-DF2's tests of this slab with Cl, CO and an adatom, a finer k-mesh than the energies' moved an energy of adsorption by up to 0.04 eV (2.2%), a wider cell (where the site was the same) by 0.02 eV (1.0%), and more held layers by 0.08 eV (4.1%), where the percentages are of those energies' mean size.", "method": "Plane-wave PAW DFT. rev-vdW-DF2 made the structures and vibrations, from starts that learned potentials proposed, and r²SCAN+rVV10, optB88-vdW and RPBE are single points on those structures. optB88-vdW is close kin to rev-vdW-DF2, so their agreement shows little, and RPBE has no dispersion, so it binds large fragments too weakly. A star marks what is adsorbed. Each fragment is alone in its cell on a clean face, where a film that grows is crowded and rough. Energies are electronic, with no zero-point energy unless they say so. The slab is Al32Ir32, with its lowest 32 atoms held, in a cell of 1.02 nm² by 22.5 Å, with a dipole correction. Its k-mesh is 2×2 shifted for structures and 3×3 for energies, which are extrapolated from a Gaussian smearing of 0.2 eV. Each energy had a search for lower electronic states. rev-vdW-DF2's also tested for a magnet, and the other methods have spin only where it found one. Free molecules and solids were relaxed in rev-vdW-DF2 too, in cells and meshes of their own, and each method has one cutoff for them and the slab. Atoms count as bonded within 1.22 times the sum of their covalent radii plus 0.1 Å, and hollows of different stacking aren't told apart. Wavenumbers are with the slab held still, so by the reduced mass the stretch of a bond to one of its atoms is too low, by up to about half where that atom is much the lighter.", "search": "The learned potential PET-MAD relaxed 112 starts, which were made by docking it at random sites. It then tried 64 changes to the lowest. Another learned potential relaxed 144 more starts. DFT relaxed 5 of the proposed structures.", "known_errors": ["Against 9 binding energies of H, O and small molecules on Ru, Rh and Ir, derived from measurements, the mean absolute error was 0.33 eV (29% of the mean size) in rev-vdW-DF2, 0.49 (43%) in r²SCAN+rVV10, 0.33 (29%) in optB88-vdW and 0.29 (25%) in RPBE. In rev-vdW-DF2, all of them were too strong. RPBE's error is mostly that of NH₃ and two alkanes, which it binds too weakly or not at all. In rev-vdW-DF2, 7 differences between them of over 0.2 eV (0.61 on average) were 25% off, and 100% had the right sign. So rev-vdW-DF2 missed our pass mark (0.2 eV and 25%, with differences under 50% off and 85% right in sign). Trends between faces are barely tested. No measured case had a halogen, a precursor or a large ligand, or was on Mo or a compound.", "A random 75 early fragments were searched again, about three times as hard and from another seed. In rev-vdW-DF2 that found a state over 0.1 eV lower (3% of a mean formation energy) in 6 of them, by at most 0.8 eV. The larger ones among them had had about 50 to 65 starts on PET-MAD, where later ones have 112."], "formation_energy_eV": {"reaction": "3 CH4(g) + NH3(g) → CH3CNCH3* + 4.5 H2(g)", "rev-vdW-DF2": 2.04, "r²SCAN+rVV10": 2.26, "optB88-vdW": 2.05, "RPBE": 3.44, "range": "1.40 eV, 57% of their mean size (0.22 eV without RPBE)", "signs": "agree"}, "in_rev-vdW-DF2": {"bonded": "C to 1 Al and 1 Ir; N to 1 Al and 1 Ir", "bonds_to_the_slab_Å": {"C5–Ir(s)": [1.99], "C5–Al(s)": [2.52], "N6–Al(s)": [2.09], "N6–Ir(s)": [2.25]}, "own_bonds_Å": {"C1–C5": 1.5, "C5–N6": 1.36, "N6–C7": 1.47}, "bader_charge_e": -0.5, "bader_charges_e": {"C1": 0.01, "C5": 0.28, "N6": -1.27, "C7": 0.31}, "work_function_eV": {"clean": 5.22, "with_it": 4.2}, "d_band_centre_of_the_bonded_atoms_when_clean_eV": -1.69, "largest_move_of_a_slab_atom_Å": 0.15, "wavenumbers_cm-1": "61 91 137 158 176 266 289 309 361 468 636 872 943 1021 1073 1084 1142 1303 1323 1392 1405 1416 1433 1436 2911 2926 2961 2999 3012 3060", "poses_and_their_eV_above_it_on_the_structures_mesh": [["C to 1 Ir; N to 1 Al", -0.01], ["C to 1 Al and 1 Ir; N to 1 Al and 1 Ir", 0.0]], "structure_Å": "C1 0.00 0.00 2.95; H2 -0.19 0.83 3.65; H3 -0.92 -0.59 2.82; H4 0.77 -0.64 3.41; C5 0.48 0.52 1.63; N6 1.61 1.28 1.59; C7 2.29 1.73 2.81; H8 3.27 2.14 2.53; H9 2.45 0.89 3.50; H10 1.71 2.52 3.30; Al(s) 2.37 0.15 0.00; Ir(s) -0.37 0.28 -0.15; Ir(s) 1.29 2.63 -0.18"}, "run_times": ["a search for a fragment's poses with the learned potential PET-MAD (74 atoms): 688 s on 16 vCPUs (Intel Xeon).", "relaxations with a learned potential, and not DFT (74 atoms): 18 s on one shared H100.", "rev-vdW-DF2 relaxation of a slab, 6 runs (64 to 74 atoms): 18 to 156 s each on 16 vCPUs (AMD EPYC).", "rev-vdW-DF2 single point on a slab, with a search for lower electronic states, 4 runs (64 to 74 atoms): 18 to 187 s each on 16 vCPUs (AMD EPYC).", "r²SCAN+rVV10 single point on a slab, with a search for lower electronic states, 2 runs (64 to 74 atoms): 67 to 95 s each on 16 vCPUs (AMD EPYC).", "optB88-vdW single point on a slab, with a search for lower electronic states, 2 runs (64 to 74 atoms): 24 to 55 s each on 16 vCPUs (AMD EPYC).", "RPBE single point on a slab, with a search for lower electronic states, 2 runs (64 to 74 atoms): 18 to 133 s each on 16 vCPUs (AMD EPYC, Intel Xeon).", "rev-vdW-DF2 force constants of an adsorbate by finite differences in the DFT code, 2 runs (74 atoms): 302 to 366 s each on 16 vCPUs (AMD EPYC, Intel Xeon)."]}